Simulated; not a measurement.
{"material": "amorphous Be₂Ta₂O₇ on 4H-SiC", "family": "amorphous insulators on GaN and silicon carbide", "design": {"channel": "4H-SiC", "host": "Be", "guest": "Ta", "share": 0.5, "nitrogen": 0}, "what": "one cell of amorphous Be₂Ta₂O₇", "formula": "Be20Ta20O70", "method": "Quenched from the melt with the learned potential PET-MAD, which also gave the vibrations, and relaxed with its cell in r²SCAN (our DFT code). The gap with vibrations is from one snapshot, so its difference from the gap at rest is noisy. A gap is at Γ. It passes over one filled level for every 20 anions, and up to as many empty ones that are spread over fewer than ten atoms. The optical permittivity is from r²SCAN in VASP.", "check_against_measurements": {"summary": "Barriers for holes were compared with 18 photoemission values from three groups, mostly of simple oxides on GaN. A change of insulator within one group's values was 0.63 eV off, against 1.03 eV for predicting no change, but among the metal oxides alone it was hardly better than predicting no change. Barriers for electrons failed the same check (1.6 eV off, no better than no change), and oxynitrides, the interface's own dipole and the other properties are unchecked.", "properties": {"barrier for holes": {"bar": "missed, with an error in a change of 0.63 eV, where 0.5 was allowed and predicting no change gives 1.03", "least_change_taken_as_resolved": "0.65 eV"}}, "failed": {"barrier for electrons": "an error in a change of 1.63 eV, against a bar of 0.50 and 1.60 for predicting no change"}}, "known_limit": "Against 12 measured cases on GaN and SiC, ten of this method's conduction edges were within about 0.8 eV, as often high as low. MgO's was about 3 eV too low, and that of an oxide of Al and Ti 1.5 eV too high. So a change in the barrier for electrons between insulators was no better than predicting none.", "caveats": ["By our own rule, a cell is partly crystallised if its cations' strongest Bragg peak is over half a perfect crystal's. Glassy ones have 0.15 to 0.4 of it, and some lie between.", "The hybrid's gaps of these glasses can miss those of real films by about 2 eV either way. Silica's is 9.9 eV against a measured 8.9 (Afanas'ev and Stesmans, 2000), and MgO's barriers on GaN are 2.3 eV for holes and 0.1 for electrons, against a measured 1.2 and 2.8 (Supardan and colleagues, 2019)."], "quench_ps": 13.8, "partly_crystallised": false, "density_g_cm3": 6.051, "optical_permittivity_zz": 3.65, "gap_ev": {"r2scan": 3.986, "hse06": 5.086, "dielectric_dependent_pbe0": 6.088, "dielectric_dependent_pbe0_with_vibrations": 5.854}, "cations": {"Be": {"anions_around": 3.55, "median_bond_angstrom": 1.599}, "Ta": {"anions_around": 5.85, "median_bond_angstrom": 1.976}}, "largest_force_left_ev_angstrom": 0.057, "structure_from_learned_potential": {"lattice_angstrom": [[11.167, 0.0, 0.0], [0.0, 11.167, 0.0], [0.0, 0.0, 11.167]], "sites_fractional": [["O", 0.4858, 0.145, 0.1158], ["O", 0.6299, 0.6385, 0.5768], ["O", 0.8768, 0.5709, 0.6674], ["O", 0.7298, 0.1449, 0.2269], ["O", 0.3313, 0.7675, 0.6363], ["Be", 0.5708, 0.486, 0.801], ["O", 0.9344, 0.5347, 0.1248], ["O", 0.1037, 0.788, 0.5082], ["O", 0.3167, 0.7535, 0.3972], ["Ta", 0.2113, 0.203, 0.8469], ["O", 0.3405, 0.1666, 0.9412], ["Be", 0.2118, 0.4258, 0.3963], ["O", 0.754, 0.3743, 0.2038], ["O", 0.8982, 0.504, 0.3831], ["Be", 0.616, 0.6897, 0.7019], ["O", 0.4438, 0.8116, 0.183], ["Be", 0.4024, 0.227, 0.0419], ["Ta", 0.4294, 0.87, 0.3468], ["Be", 0.064, 0.8144, 0.3748], ["Ta", 0.9328, 0.0958, 0.9575], ["Be", 0.6336, 0.4066, 0.2844], ["O", 0.7005, 0.0289, 0.7439], ["O", 0.9595, 0.0928, 0.1696], ["Be", 0.1349, 0.5249, 0.7942], ["O", 0.0802, 0.2084, 0.9447], ["O", 0.2007, 0.0407, 0.8012], ["O", 0.2845, 0.9145, 0.0571], ["O", 0.4657, 0.344, 0.5101], ["O", 0.7592, 0.1984, 0.6266], ["O", 0.9228, 0.1081, 0.7949], ["O", 0.1624, 0.5637, 0.4087], ["Be", 0.3881, 0.3137, 0.3996], ["O", 0.5567, 0.3857, 0.6943], ["O", 0.7938, 0.4681, 0.9353], ["O", 0.9938, 0.3812, 0.5589], ["O", 0.5652, 0.8213, 0.7219], ["Ta", 0.0637, 0.6078, 0.0033], ["Ta", 0.1677, 0.1506, 0.5627], ["Ta", 0.6321, 0.2973, 0.5639], ["O", 0.5722, 0.8544, 0.9652], ["Ta", 0.7391, 0.5827, 0.4678], ["O", 0.6605, 0.2799, 0.3877], ["O", 0.8388, 0.23, 0.9999], ["O", 0.4244, 0.5438, 0.7692], ["O", 0.0846, 0.379, 0.3365], ["Ta", 0.0467, 0.2279, 0.2516], ["O", 0.5231, 0.3442, 0.2301], ["Be", 0.2826, 0.1207, 0.3135], ["Ta", 0.7145, 0.8746, 0.3869], ["O", 0.8031, 0.925, 0.2573], ["O", 0.374, 0.5564, 0.5334], ["O", 0.2375, 0.3518, 0.5266], ["O", 0.3077, 0.9844, 0.2853], ["Ta", 0.1642, 0.9823, 0.154], ["Be", 0.4426, 0.0642, 0.5501], ["O", 0.6596, 0.596, 0.7997], ["Ta", 0.2463, 0.6755, 0.5306], ["Ta", 0.8358, 0.6035, 0.8297], ["Be", 0.777, 0.2568, 0.3027], ["O", 0.0825, 0.0123, 0.5816], ["O", 0.3364, 0.8261, 0.8649], ["O", 0.4116, 0.6328, 0.0107], ["Ta", 0.6918, 0.8932, 0.8446], ["Ta", 0.3806, 0.4779, 0.9324], ["O", 0.1298, 0.7586, 0.9868], ["Ta", 0.4214, 0.7995, 0.0176], ["O", 0.3193, 0.3971, 0.314], ["O", 0.803, 0.9761, 0.9539], ["O", 0.1962, 0.1489, 0.1809], ["Ta", 0.5563, 0.1624, 0.2604], ["Be", 0.8071, 0.1227, 0.7287], ["O", 0.4028, 0.1801, 0.3569], ["O", 0.7323, 0.9758, 0.5136], ["Be", 0.3936, 0.3863, 0.2023], ["O", 0.4457, 0.9282, 0.5228], ["O", 0.001, 0.7162, 0.3058], ["O", 0.069, 0.9788, 0.9987], ["Be", 0.8875, 0.4473, 0.6094], ["Be", 0.8298, 0.0484, 0.2125], ["Ta", 0.036, 0.562, 0.2842], ["Be", 0.4513, 0.8395, 0.6364], ["Be", 0.676, 0.0637, 0.6029], ["Be", 0.0866, 0.8781, 0.6132], ["O", 0.183, 0.5183, 0.6652], ["O", 0.5737, 0.7798, 0.3739], ["O", 0.207, 0.5418, 0.9124], ["O", 0.8044, 0.7391, 0.4337], ["Be", 0.1241, 0.3928, 0.6097], ["O", 0.1269, 0.2561, 0.6931], ["O", 0.6427, 0.5273, 0.3502], ["Ta", 0.8513, 0.3892, 0.071], ["O", 0.758, 0.4219, 0.554], ["O", 0.0969, 0.8295, 0.7436], ["O", 0.1476, 0.5725, 0.1501], ["O", 0.5617, 0.0003, 0.3206], ["Be", 0.9592, 0.3769, 0.4231], ["O", 0.0922, 0.9111, 0.2795], ["O", 0.5369, 0.4292, 0.9256], ["O", 0.9076, 0.2516, 0.355], ["O", 0.9118, 0.6865, 0.9576], ["Ta", 0.3775, 0.4313, 0.641], ["O", 0.0077, 0.3256, 0.1246], ["O", 0.3221, 0.1162, 0.593], ["Ta", 0.1788, 0.8841, 0.8747], ["O", 0.7913, 0.7773, 0.7879], ["O", 0.1581, 0.1605, 0.3904], ["O", 0.5583, 0.1341, 0.5732], ["O", 0.3571, 0.3632, 0.0668], ["O", 0.3105, 0.3527, 0.8002], ["O", 0.0071, 0.5201, 0.8515]]}, "structure_after_r2scan": {"lattice_angstrom": [[10.659, 0.49, -0.045], [0.49, 11.125, -0.069], [-0.045, -0.069, 11.407]], "sites_fractional": [["O", 0.5251, 0.1461, 0.1182], ["O", 0.5837, 0.6585, 0.5711], ["O", 0.8443, 0.4953, 0.726], ["O", 0.7708, 0.1343, 0.2349], ["O", 0.3325, 0.8123, 0.5966], ["Be", 0.5393, 0.4971, 0.7893], ["O", 0.9167, 0.5432, 0.1508], ["O", 0.1093, 0.8201, 0.4738], ["O", 0.3781, 0.7365, 0.3686], ["Ta", 0.2297, 0.1827, 0.8447], ["O", 0.3623, 0.1421, 0.9462], ["Be", 0.1946, 0.433, 0.4062], ["O", 0.7452, 0.3705, 0.204], ["O", 0.8696, 0.5219, 0.3883], ["Be", 0.5924, 0.7091, 0.6956], ["O", 0.4916, 0.8035, 0.1605], ["Be", 0.4197, 0.2102, 0.0424], ["Ta", 0.4788, 0.8623, 0.3174], ["Be", 0.0339, 0.8576, 0.3463], ["Ta", 0.9368, 0.1031, 0.9463], ["Be", 0.6194, 0.4068, 0.2853], ["O", 0.7059, 0.0447, 0.7326], ["O", 0.0155, 0.0985, 0.1855], ["Be", 0.0975, 0.4723, 0.8405], ["O", 0.0929, 0.2011, 0.9411], ["O", 0.2222, 0.0215, 0.7974], ["O", 0.2976, 0.8967, 0.0403], ["O", 0.439, 0.3519, 0.4998], ["O", 0.7592, 0.2641, 0.6591], ["O", 0.9205, 0.1265, 0.7914], ["O", 0.1593, 0.5839, 0.4031], ["Be", 0.4054, 0.3051, 0.3741], ["O", 0.5252, 0.4031, 0.6819], ["O", 0.7394, 0.4987, 0.9792], ["O", 0.9628, 0.3632, 0.5585], ["O", 0.5649, 0.8543, 0.7022], ["Ta", 0.0464, 0.6145, 0.0199], ["Ta", 0.1678, 0.1569, 0.5563], ["Ta", 0.6132, 0.3113, 0.5564], ["O", 0.5842, 0.8502, 0.9426], ["Ta", 0.6977, 0.5991, 0.4575], ["O", 0.6715, 0.2732, 0.3869], ["O", 0.8434, 0.2415, 0.0066], ["O", 0.378, 0.5423, 0.7855], ["O", 0.0647, 0.4066, 0.346], ["Ta", 0.089, 0.2542, 0.2498], ["O", 0.5004, 0.3352, 0.2602], ["Be", 0.3043, 0.1083, 0.3086], ["Ta", 0.7862, 0.8531, 0.4076], ["O", 0.9142, 0.9587, 0.3465], ["O", 0.3207, 0.571, 0.5682], ["O", 0.2062, 0.3609, 0.5333], ["O", 0.3334, 0.9699, 0.271], ["Ta", 0.1781, 0.9855, 0.1434], ["Be", 0.4518, 0.0845, 0.5005], ["O", 0.6188, 0.6134, 0.7977], ["Ta", 0.2651, 0.7135, 0.4871], ["Ta", 0.8006, 0.5921, 0.8517], ["Be", 0.7929, 0.2618, 0.2985], ["O", 0.076, 0.0288, 0.575], ["O", 0.3481, 0.7925, 0.8495], ["O", 0.4131, 0.6181, 0.0178], ["Ta", 0.6991, 0.9014, 0.8306], ["Ta", 0.3771, 0.4685, 0.9396], ["O", 0.1207, 0.7433, 0.9526], ["Ta", 0.4384, 0.7829, 0.0008], ["O", 0.28, 0.3599, 0.303], ["O", 0.8111, 0.9825, 0.9345], ["O", 0.2372, 0.1502, 0.18], ["Ta", 0.5928, 0.148, 0.2634], ["Be", 0.7951, 0.1499, 0.7279], ["O", 0.4295, 0.1554, 0.3684], ["O", 0.7438, 0.9643, 0.5198], ["Be", 0.3717, 0.3677, 0.1992], ["O", 0.4771, 0.9388, 0.4826], ["O", 0.9423, 0.7456, 0.3229], ["O", 0.0768, 0.976, 0.9887], ["Be", 0.8377, 0.3906, 0.6306], ["Be", 0.9024, 0.0681, 0.2664], ["Ta", 0.0094, 0.5868, 0.2994], ["Be", 0.4598, 0.8698, 0.6014], ["Be", 0.6594, 0.0355, 0.6042], ["Be", 0.092, 0.8937, 0.5944], ["O", 0.1414, 0.474, 0.7141], ["O", 0.6474, 0.7628, 0.3552], ["O", 0.1837, 0.5067, 0.9453], ["O", 0.8156, 0.726, 0.509], ["Be", 0.087, 0.381, 0.6276], ["O", 0.1259, 0.2435, 0.6992], ["O", 0.6046, 0.531, 0.3413], ["Ta", 0.847, 0.4028, 0.0755], ["O", 0.7208, 0.4436, 0.5397], ["O", 0.099, 0.836, 0.7185], ["O", 0.1224, 0.6191, 0.1716], ["O", 0.6103, 0.9811, 0.298], ["Be", 0.942, 0.3864, 0.4249], ["O", 0.1197, 0.8756, 0.2368], ["O", 0.5386, 0.4161, 0.9053], ["O", 0.9287, 0.255, 0.3442], ["O", 0.8866, 0.6888, 0.9702], ["Ta", 0.3324, 0.4294, 0.6538], ["O", 0.0248, 0.3374, 0.1223], ["O", 0.3312, 0.1089, 0.5835], ["Ta", 0.1826, 0.8657, 0.8554], ["O", 0.79, 0.764, 0.7811], ["O", 0.1781, 0.1568, 0.3859], ["O", 0.5704, 0.1424, 0.5622], ["O", 0.3649, 0.3471, 0.0669], ["O", 0.3201, 0.3292, 0.805], ["O", 0.969, 0.4841, 0.9153]]}, "run_times": ["r²SCAN and HSE06 on the channel's crystal in our DFT code (8 atoms): 8 s on 16 vCPUs (Intel Xeon).", "melt, quench and vibrations of the glass with PET-MAD, 6 runs (110 atoms): 1,181 to 3,179 s each on 4 vCPUs (AMD EPYC, Intel Xeon).", "r²SCAN relaxation of the glass in our DFT code, 6 runs (110 atoms): 138 to 606 s each on 16 vCPUs (AMD EPYC, Intel Xeon).", "levels of the glass in our DFT code, once with HSE06 and twice with dielectric-dependent PBE0, 6 runs (110 atoms): 315 to 373 s each on 16 vCPUs (AMD EPYC, Intel Xeon).", "melt and quench of the insulator on the channel with PET-MAD, 10 runs (290 atoms): 1,152 to 1,842 s each on 16 vCPUs (AMD EPYC, Intel Xeon).", "r²SCAN relaxation of the stack in our DFT code, 10 runs (386 atoms): 238 to 728 s each on 16 vCPUs (Intel Xeon)."]}